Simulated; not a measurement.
{"formula": "AgNi2S4", "space_group": "Fd-3m", "property": "magnetic ground state among collinear orders", "method": {"name": "r²SCAN", "program": "dft", "known_error": "On metals of V to Ni other than oxides and halides in our tests, it told rightly whether a magnet has a net moment or is an antiferromagnet in 82 of 96, made strong magnets' net moments 14% too large on average, and gave moments to 13 of 22 that have no magnetic order. Its competing phases and elements may have used any of our builds. Put on one zero, their energies agreed within 0.13 meV per atom in nine of ten, but about one magnetic run in fifty ended in another state."}, "notes": ["The moments are spins alone, and a site's is that within a sphere whose radius is about 0.4 of its atom's shortest bond.", "The polarisation is averaged over about 0.1 eV.", "In our tests r²SCAN made most magnetic metals' net moments too large, a few by over half. A weak moment can be several times too large, and even a large one may not be real.", "Without a U, r²SCAN can turn an insulating sulfide or selenide with moments into a metal, as r²SCAN did GaV₄S₈ in our tests, though most such metals had no gap in HSE06 either."], "caution": "Some of these results are doubtful; see the notes after them.", "values": {"magnetic_order": "ferromagnetic", "kind_of_order_is_decided_in_this_method": true, "net_moment_μB_per_formula_unit": 1.0, "magnetisation_T": 0.098, "site_moments_μB": {"Ni": 0.51}, "spin_polarisation_at_fermi_level_percent": 95, "whole_band_gap_of_the_insulating_spin_eV": 0.14, "list_of_orders": [{"order": "parallel spins", "energy_meV_per_magnetic_atom": 0}, {"order": "spins opposed in 2/3 of the Ni–Ni pairs at 3.48 Å", "energy_meV_per_magnetic_atom": 9.8}, {"order": "spins opposed in 1/4 of the Ni–Ni pairs at 3.48 Å (0.2 to 0.5 μB on Ni)", "energy_meV_per_magnetic_atom": 26}, {"order": "spins opposed in 1/3 of the Ni–Ni pairs at 3.48 Å (0.3 μB on Ni)", "energy_meV_per_magnetic_atom": 30}]}, "structure": {"origin_choice": 2, "cell": {"a": 9.837}, "sites": [["Ag", "8a", 0.125, 0.125, 0.125], ["Ni", "16d", 0.5, 0.5, 0.5], ["S", "32e", 0.2673, 0.2673, 0.2673]], "relaxed_in": "r²SCAN", "starting_structure": "a calculated one from the Alexandria database"}, "ground_state": {"method": "r²SCAN", "program": "dft", "energy_above_hull_meV_per_atom": 58}, "notes_on_the_results": {"notes": ["By their coarse meshes of k-points, the list's energies can be several meV off.", "This is the lowest state found from six collinear starts. The list's distances and energies, per Ni, are from rougher runs with fewer k-points, on the structure relaxed from parallel spins. With the two compared states relaxed and with the full k-points, the best other state lies 11.2 meV per Ni higher. The list leaves out the state without moments, which lies at +31.", "The Ni ions lie on a symmetry axis and, by a rough count from the net moment, may have their d level partly filled, and no run started from a Jahn–Teller distortion that alternates from ion to ion. So r²SCAN could have missed a gap that needs such a distortion, or an order of the orbitals or charges.", "It is a half-metal, with its gap in the minority spin. The polarisation's average reaches an edge of that gap, so the polarisation isn't a half-metal's 100% in the other spin, and the crystal may only be near one."]}}